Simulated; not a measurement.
{"formula": "WRu3", "space_group": "Pm-3m", "property": "surface energy and work function", "of": {"face": "(1 1 1)", "termination": "WRu3, with WRu3 at 2.21 Å beneath it as cut"}, "method": {"name": "r²SCAN on a slab", "program": "dft", "known_error": "In our r²SCAN tests, work functions were 0.2 eV too low on average and up to 0.7 (37 faces of 16 crystals), and five elements' mean surface energies within 21% of measurement; compounds' are untested."}, "notes": ["The surface stress is rough: in our test on one face of a metal, it went from 0.8 to 1.9 N/m with the mesh and the thickness.", "The cut breaks 23.6 Ru–Ru (2.71 Å) and 23.6 W–Ru (2.71 Å) bonds per nm², for the two new faces together.", "The slab is bare and stoichiometric. A learned potential (PET-OMat) chose its cut and starting positions, from which r²SCAN relaxed it. A reconstruction may have been missed, and no other thickness was tried.", "The values leave out spin–orbit coupling."], "caution": "The crystal's structure or ground state is in some doubt; see the notes after the results.", "values": {"surface_energy_J_per_m2": 2.62, "work_function_eV": 4.82, "tensile_surface_stress_averaged_over_directions_N_per_m": 2.0, "outer_atoms_move_out_from_slab_middle_A": {"W": -0.15, "Ru": -0.07}}, "structure": {"cell": {"a": 3.833}, "sites": [["W", "1a", 0, 0, 0], ["Ru", "3c", 0, 0.5, 0.5]], "relaxed_in": "r²SCAN", "starting_structure": "a calculated one from the Alexandria database", "slab": {"atoms": 28, "thickness_A": 15.5, "surface_cell": {"a": 5.42, "b": 5.42, "gamma": 60.0}}}, "ground_state": {"method": "r²SCAN", "program": "dft", "energy_above_hull_meV_per_atom": 38, "magnetic_order": "none"}, "notes_on_the_results": {"notes": ["The remaining notes are on the crystal's structure and ground state.", "The crystal lies 38 meV per atom above another structure of this formula, one from the Materials Project in space group P6_3/mmc."]}, "run_times": {"this_property": ["The learned potential PET-OMat, first guess at the structure, which DFT may not use (4 atoms): 9 s on 4 vCPUs (AMD EPYC).", "The learned potential PET-OMat, screening and relaxations of candidate slabs, 3 runs (at most 112 atoms): from 28 s (1 face) to 58 s (8 faces) on 16 vCPUs, summing to 1.9 min.", "r²SCAN relaxation in a fixed cell, 4 runs (cell with vacuum): from 21 s (24 atoms, 70 k-points, 5 steps) to 81 s (48 atoms, 35 k-points, 6 steps) on 16 vCPUs, summing to 2.7 min.", "r²SCAN single point, 3 runs (cell with vacuum): from 28 s (24 atoms, 150 k-points) to 2.0 min (48 atoms, 80 k-points) on 16 vCPUs, summing to 2.9 min.", "r²SCAN single point, 5 runs: from 9 s (4 atoms, 3,000 k-points) to 41 s (16 atoms, 225 k-points, cell with vacuum) on 4 vCPUs (AMD EPYC), summing to 2.0 min.", "Together these used 2.2 vCPU-hours.", "These runs were for 4 cuts of its faces together."]}}